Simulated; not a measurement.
{"material": "amorphous SiO₂/largely crystalline HfO₂ with an oxide layer of 50% Sc and 50% Zr", "family": "dipole layers between amorphous silica and largely crystalline hafnia", "design": {"dopant": "Sc", "codopant": "Zr", "share": 50}, "added_cations_1e14_per_cm2": {"Sc": 3.63, "Zr": 3.63}, "method": "Learned potentials made this structure. NEP89 quenched the two films, and PET-MAD relaxed them, and then, with every mass set to 25 u, melted the middle of the stack at 5000 K, held it at 3200 K for 4.5 ps, cooled it to 1400 K in 9 ps and then to 100 K, and relaxed it. r²SCAN at 500 eV (PAW, Γ point, dipole correction) then relaxed it for up to 12 steps, towards 0.12 eV/Å. Atoms tagged 0 stayed where the potentials put them, and those tagged 2 moved as one body. The undoped stacks' and crystalline oxides' values were calculated beforehand in the DFT code, with the same PAW files. A threshold shift is the vacuum step of a blank, which is the same stack with a layer of HfO₂, less this stack's.", "check_against_measurements": "This method missed its check: for six elements, differences between mean shifts were 0.32 V off, where 0.25 was allowed and predicting no change gives 0.44. That supports a large change's direction, and not its size. The other quantities are unchecked. Measured with Sc alone, in other stacks: −0.05 V for a whole film of its oxide, with fixed charge taken out (Adachi et al., ECS Transactions 11(4), 157, 2007). No measured shift was compared for Zr.", "limits": "There is no silicon channel, gate metal or fixed charge, and the layer was put at the interface by hand. The potentials have no explicit long-range electrostatics. PET-MAD's energies favour large dipoles more than r²SCAN's do, so it probably exaggerates differences between layers. The slab's free faces can set its gap. The melt's height is fixed by an assumed volume for each oxide, which the added thickness mostly repeats.", "note": "This is one small glass. Its step scatters from glass to glass by 0.6 to 1.2 V, depending on the layer, so only the mean of many is a prediction. A state's shares are as the DFT code divides it among the atoms, and another division would give other shares.", "zero_of_the_shifts": "The blank only adds HfO₂ to HfO₂, which should shift nothing, yet its vacuum step lies 0.26 ± 0.05 V from that of the stack with no layer, for an unknown cause. So the zero of these shifts is unsure by about that much, and those from the blank were mostly more negative than the measured ones. This layer's mean shift is negative from the blank and positive from the stack with no layer, so the calculation doesn't show which way it moves a threshold.", "threshold_shift_of_all_cells_V": {"mean": -0.01, "standard_error": 0.059, "cells": 127, "mean_from_the_stack_with_no_layer": 0.251}, "r2SCAN": {"vacuum_step_hafnia_less_silica_eV": -1.688, "slab_gap_eV": 4.227, "highest_filled_state_shares": {"O": 0.95, "Si": 0.02, "Hf": 0.0, "Zr": 0.01, "Sc": 0.02}, "lowest_empty_state_shares": {"O": 0.4, "Si": 0.0, "Hf": 0.59, "Zr": 0.01, "Sc": 0.0}, "threshold_shift_V": 0.914, "largest_force_left_eV_per_angstrom": 0.082, "dopants": {"Sc": {"effective_coordination_number": 3.83, "oxygen_bond_angstrom": 2.003, "share_of_its_oxygens_on_Si": 0.65, "share_of_its_oxygens_on_Hf": 0.47}, "Zr": {"effective_coordination_number": 5.21, "oxygen_bond_angstrom": 2.071, "share_of_its_oxygens_on_Si": 0.24, "share_of_its_oxygens_on_Hf": 0.71}}, "Si_O_Si_bridges": 40, "oxygens_on_one_Si": 16, "O_O_bonds": 0}, "structure_from_the_learned_potentials": {"cell_angstrom": [10.5, 10.5, 29.0], "elements": "O O O O O O Si O O O O Si O Si O O O O O O Si Si O O O Si O O Si Si O O Si O O O Si Si O O O Si O Si O Si O O O O O Si Si Si O O Si Si O Si O Si O Si O O O Si O O O Si O O O Hf O O O Hf Hf Hf O O O Hf Hf O O O O O O O O O O O Hf O O Hf O Hf O Hf O O Hf Hf O O Hf O O Hf Hf Hf O O O O O Hf Hf Hf O O O O O O Hf O O O Hf Hf O O Hf Hf O O O O Zr O O Zr Sc O Zr O O Zr O O Sc O Sc O O Sc O O", "tags": "1000110101101101010001000110101111010011010010111001100011011011001000101211222212112122121222211111122121122121211221122221211112122112111222121111111111111111111111", "positions_angstrom": [[10.437, 5.074, 12.872], [0.661, 9.747, 8.2], [6.392, 0.08, 5.936], [7.056, 6.276, 7.825], [1.124, 1.315, 15.583], [6.478, 4.504, 9.695], [3.548, 4.322, 8.447], [1.567, 1.172, 13.048], [1.014, 5.761, 5.578], [1.391, 9.219, 10.665], [5.824, 7.958, 13.122], [2.032, 4.522, 5.876], [3.452, 9.541, 12.524], [6.498, 9.834, 9.918], [0.21, 8.219, 6.082], [9.005, 2.152, 9.491], [8.786, 9.761, 6.925], [3.896, 5.299, 9.683], [6.623, 9.384, 8.35], [3.448, 2.837, 9.095], [7.683, 5.137, 8.756], [4.452, 0.133, 11.902], [4.848, 4.446, 7.478], [6.923, 8.059, 6.0], [3.56, 4.6, 5.225], [10.157, 6.407, 9.547], [3.626, 1.517, 11.578], [0.083, 6.417, 7.989], [1.548, 10.362, 9.488], [8.781, 2.547, 7.95], [7.164, 0.761, 10.225], [2.359, 6.086, 12.423], [2.096, 0.578, 14.495], [2.888, 3.872, 14.275], [0.452, 0.403, 5.822], [1.696, 3.488, 11.67], [10.4, 6.648, 6.379], [6.131, 1.59, 6.503], [0.813, 5.674, 10.402], [8.123, 6.945, 12.325], [1.228, 3.154, 5.428], [1.206, 5.045, 11.846], [7.602, 1.926, 7.062], [0.953, 1.858, 6.388], [9.817, 7.909, 10.001], [5.069, 4.354, 5.871], [8.775, 5.638, 9.815], [5.008, 10.001, 10.516], [9.522, 10.344, 10.974], [2.431, 1.623, 6.998], [10.278, 2.245, 7.443], [2.045, 1.889, 11.639], [8.621, 1.21, 10.756], [3.51, 1.493, 8.19], [5.62, 2.829, 5.551], [5.017, 1.381, 7.656], [6.742, 7.595, 11.831], [6.738, 4.466, 15.071], [8.871, 6.285, 5.892], [5.29, 5.249, 10.565], [1.242, 1.253, 10.342], [7.275, 6.494, 6.234], [4.921, 4.663, 12.03], [10.292, 8.939, 11.132], [2.263, 4.556, 7.488], [8.531, 4.134, 7.818], [8.684, 2.082, 12.083], [10.399, 9.663, 6.755], [6.222, 5.468, 5.479], [3.064, 0.186, 8.999], [1.847, 9.463, 14.62], [7.186, 9.444, 6.815], [7.862, 7.602, 15.136], [4.023, 10.212, 23.763], [3.106, 9.79, 19.749], [7.096, 10.376, 17.561], [9.259, 2.565, 21.762], [7.519, 7.772, 23.718], [7.525, 10.214, 23.766], [5.77, 3.813, 23.346], [5.884, 7.877, 19.598], [7.522, 1.154, 22.241], [5.491, 4.362, 19.183], [7.852, 3.521, 19.291], [4.02, 2.519, 23.713], [2.008, 7.833, 15.95], [4.025, 6.399, 22.24], [9.272, 0.035, 21.952], [3.926, 4.201, 16.778], [4.019, 4.962, 23.771], [0.551, 1.219, 20.153], [2.265, 2.559, 21.76], [0.525, 4.959, 23.775], [9.267, 7.813, 21.76], [5.774, 0.036, 21.948], [8.908, 1.024, 17.863], [7.634, 0.517, 15.637], [7.858, 8.778, 18.671], [2.131, 8.142, 19.441], [5.747, 1.436, 17.807], [0.626, 6.545, 20.097], [5.774, 9.064, 23.338], [5.768, 2.562, 21.757], [3.853, 0.094, 18.139], [7.52, 4.964, 23.775], [9.258, 2.039, 19.568], [5.568, 9.722, 16.116], [0.515, 2.517, 23.716], [9.269, 3.814, 23.35], [5.936, 2.453, 19.587], [5.774, 5.283, 21.956], [4.065, 1.685, 20.021], [7.522, 6.402, 22.245], [5.531, 9.636, 18.821], [6.152, 2.98, 14.75], [2.276, 9.061, 23.338], [0.526, 6.396, 22.243], [2.464, 3.062, 16.043], [2.74, 9.128, 17.351], [2.281, 7.808, 21.753], [7.514, 2.52, 23.718], [4.029, 7.77, 23.711], [9.273, 5.286, 21.963], [0.689, 5.205, 18.344], [4.022, 1.15, 22.238], [9.356, 7.732, 19.563], [0.329, 8.878, 19.026], [7.472, 6.614, 20.121], [4.029, 6.955, 19.935], [0.53, 7.767, 23.71], [3.578, 1.137, 15.024], [2.274, 5.281, 21.953], [9.273, 9.065, 23.343], [2.662, 1.778, 17.807], [5.783, 6.678, 17.95], [0.523, 10.208, 23.769], [5.729, 1.015, 14.872], [3.925, 5.326, 13.62], [2.512, 4.438, 19.242], [2.27, 0.033, 21.949], [0.521, 1.149, 22.243], [2.271, 3.812, 23.346], [0.144, 3.474, 19.153], [5.775, 7.811, 21.753], [2.194, 6.668, 17.778], [3.331, 7.159, 14.638], [7.389, 5.242, 18.392], [5.599, 0.485, 13.022], [8.001, 4.92, 14.125], [2.094, 2.491, 19.621], [9.55, 1.248, 15.924], [9.397, 2.836, 15.059], [9.204, 6.773, 13.969], [9.316, 6.117, 18.244], [0.04, 8.269, 12.597], [4.044, 5.423, 18.26], [7.224, 4.55, 16.606], [0.338, 7.17, 15.236], [2.155, 8.216, 12.869], [5.808, 6.754, 10.798], [9.194, 3.495, 13.312], [7.449, 1.15, 20.135], [7.248, 8.806, 10.893], [5.948, 7.805, 15.036], [5.588, 5.634, 14.836], [1.066, 4.259, 16.665]]}, "structure_after_r2SCAN": {"cell_angstrom": [10.5, 10.5, 29.0], "elements": "O O O O O O Si O O O O Si O Si O O O O O O Si Si O O O Si O O Si Si O O Si O O O Si Si O O O Si O Si O Si O O O O O Si Si Si O O Si Si O Si O Si O Si O O O Si O O O Si O O O Hf O O O Hf Hf Hf O O O Hf Hf O O O O O O O O O O O Hf O O Hf O Hf O Hf O O Hf Hf O O Hf O O Hf Hf Hf O O O O O Hf Hf Hf O O O O O O Hf O O O Hf Hf O O Hf Hf O O O O Zr O O Zr Sc O Zr O O Zr O O Sc O Sc O O Sc O O", "tags": "1000110101101101010001000110101111010011010010111001100011011011001000101211222212112122121222211111122121122121211221122221211112122112111222121111111111111111111111", "positions_angstrom": [[10.43, 5.086, 12.819], [0.661, 9.747, 8.2], [6.392, 0.08, 5.936], [7.056, 6.276, 7.825], [1.065, 1.247, 15.408], [6.481, 4.478, 9.673], [3.548, 4.322, 8.447], [1.51, 1.134, 12.911], [1.014, 5.761, 5.578], [1.37, 9.225, 10.653], [5.759, 7.903, 13.048], [2.032, 4.522, 5.876], [3.43, 9.576, 12.462], [6.476, 9.848, 9.898], [0.21, 8.219, 6.082], [8.997, 2.169, 9.496], [8.786, 9.761, 6.925], [3.892, 5.318, 9.664], [6.623, 9.384, 8.35], [3.448, 2.837, 9.095], [7.683, 5.137, 8.756], [4.428, 0.154, 11.816], [4.848, 4.446, 7.478], [6.923, 8.059, 6.0], [3.56, 4.6, 5.225], [10.135, 6.414, 9.531], [3.602, 1.54, 11.504], [0.083, 6.417, 7.989], [1.543, 10.362, 9.461], [8.781, 2.547, 7.95], [7.128, 0.783, 10.181], [2.356, 6.079, 12.352], [2.054, 0.515, 14.335], [2.851, 3.806, 14.099], [0.452, 0.403, 5.822], [1.654, 3.491, 11.583], [10.4, 6.648, 6.379], [6.131, 1.59, 6.503], [0.81, 5.697, 10.363], [8.109, 6.963, 12.263], [1.228, 3.154, 5.428], [1.192, 5.049, 11.793], [7.602, 1.926, 7.062], [0.953, 1.858, 6.388], [9.792, 7.922, 9.959], [5.069, 4.354, 5.871], [8.764, 5.637, 9.825], [4.972, 9.997, 10.442], [9.498, 10.346, 10.927], [2.431, 1.623, 6.998], [10.278, 2.245, 7.443], [2.019, 1.899, 11.545], [8.586, 1.203, 10.726], [3.51, 1.493, 8.19], [5.62, 2.829, 5.551], [5.017, 1.381, 7.656], [6.72, 7.597, 11.782], [6.701, 4.418, 14.91], [8.871, 6.285, 5.892], [5.302, 5.253, 10.518], [1.209, 1.268, 10.258], [7.275, 6.494, 6.234], [4.942, 4.671, 11.98], [10.256, 8.944, 11.093], [2.263, 4.556, 7.488], [8.531, 4.134, 7.818], [8.642, 2.021, 12.084], [10.399, 9.663, 6.755], [6.222, 5.468, 5.479], [3.064, 0.186, 8.999], [1.795, 9.409, 14.468], [7.186, 9.444, 6.815], [7.822, 7.569, 15.063], [3.948, 10.112, 23.514], [3.235, 9.584, 19.639], [7.074, 10.302, 17.356], [9.184, 2.466, 21.512], [7.444, 7.672, 23.468], [7.45, 10.115, 23.516], [5.695, 3.713, 23.096], [5.794, 7.798, 19.365], [7.447, 1.055, 21.991], [5.433, 4.292, 18.962], [7.778, 3.443, 19.091], [3.946, 2.419, 23.463], [1.979, 7.814, 15.816], [3.95, 6.3, 21.99], [9.197, -0.064, 21.702], [3.908, 4.046, 16.592], [3.944, 4.863, 23.522], [0.48, 1.149, 19.913], [2.19, 2.459, 21.511], [0.45, 4.859, 23.526], [9.192, 7.713, 21.511], [5.699, -0.064, 21.699], [8.875, 0.95, 17.627], [7.585, 0.464, 15.422], [7.834, 8.692, 18.426], [2.101, 8.05, 19.253], [5.687, 1.37, 17.577], [0.559, 6.442, 19.86], [5.7, 8.965, 23.088], [5.693, 2.463, 21.508], [3.825, 0.031, 18.026], [7.445, 4.864, 23.526], [9.197, 1.971, 19.324], [5.536, 9.649, 15.943], [0.44, 2.417, 23.467], [9.194, 3.714, 23.101], [5.876, 2.384, 19.345], [5.699, 5.184, 21.706], [3.996, 1.563, 19.776], [7.447, 6.303, 21.996], [5.54, 9.566, 18.592], [6.111, 2.95, 14.555], [2.201, 8.962, 23.089], [0.451, 6.297, 21.994], [2.41, 2.975, 15.842], [2.657, 9.094, 17.246], [2.206, 7.708, 21.504], [7.44, 2.421, 23.469], [3.954, 7.67, 23.462], [9.198, 5.187, 21.714], [0.626, 5.136, 18.09], [3.947, 1.05, 21.989], [9.308, 7.656, 19.33], [0.302, 8.821, 18.905], [7.395, 6.552, 19.884], [3.979, 6.805, 19.728], [0.456, 7.668, 23.461], [3.526, 1.073, 14.861], [2.199, 5.181, 21.704], [9.198, 8.966, 23.094], [2.585, 1.682, 17.616], [5.71, 6.617, 17.704], [0.448, 10.108, 23.52], [5.693, 0.991, 14.735], [3.901, 5.295, 13.541], [2.44, 4.368, 19.001], [2.195, -0.067, 21.7], [0.446, 1.049, 21.993], [2.196, 3.713, 23.096], [0.076, 3.4, 18.887], [5.7, 7.712, 21.504], [2.172, 6.597, 17.578], [3.333, 7.116, 14.57], [7.332, 5.168, 18.193], [5.61, 0.487, 12.887], [7.951, 4.909, 13.975], [2.007, 2.441, 19.382], [9.487, 1.193, 15.686], [9.362, 2.841, 14.942], [9.173, 6.766, 13.904], [9.252, 6.039, 18.023], [0.011, 8.263, 12.549], [3.988, 5.334, 18.015], [7.216, 4.439, 16.432], [0.284, 7.147, 15.191], [2.132, 8.227, 12.712], [5.837, 6.756, 10.707], [9.172, 3.508, 13.199], [7.384, 1.06, 19.879], [7.221, 8.85, 10.903], [5.888, 7.753, 14.969], [5.546, 5.583, 14.762], [1.033, 4.211, 16.422]]}, "run_times": ["melt and quench of 2 cells with the learned potential PET-MAD, 64 runs (166 atoms): 2,042 to 5,586 s each on 4 vCPUs (AMD EPYC, Intel Xeon).", "r²SCAN relaxation, 128 runs (166 atoms): 121 to 901 s each on 16 vCPUs (AMD EPYC, Intel Xeon).", "HSE06 single point, 4 runs (166 atoms): 577 to 1,641 s each on 16 vCPUs (AMD EPYC, Intel Xeon)."]}